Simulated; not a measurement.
{"step": "Zn(C2H5)2* + MoBr4* → Zn(C2H5)2Br* + MoBr3*", "face": "Mo(110)", "about": "Part of a network of reactions for the thermal atomic layer deposition of Mo on itself. The slab was cut from the crystal at rev-vdW-DF2's lattice (a = 3.149 Å), and is 6.7 Å thick, with its lowest 50% of atoms held. In rev-vdW-DF2's tests of this slab with Cl, CO and an adatom, a finer k-mesh than the energies' moved an energy of adsorption by up to 0.03 eV (1.5%), a wider cell (where the site was the same) by 0.02 eV (0.8%), and more held layers by 0.02 eV (0.9%), where the percentages are of those energies' mean size. ", "method": "Plane-wave PAW DFT in our DFT code. rev-vdW-DF2 made the structures and vibrations, from starts that learned potentials proposed, and r²SCAN+rVV10, optB88-vdW and RPBE are single points on those structures. optB88-vdW is close kin to rev-vdW-DF2, so their agreement shows little, and RPBE has no dispersion, so it binds large fragments too weakly. A star marks what is adsorbed. Each fragment is alone in its cell on a clean face, where a film that grows is crowded and rough. Energies are electronic, with no zero-point energy unless they say so. The slab is Mo64, with its lowest 32 atoms held, in a cell of 1.12 nm² by 25 Å, with a dipole correction. Its k-mesh is 2×2 shifted for structures and 3×3 for energies, which are extrapolated from a Gaussian smearing of 0.2 eV. Each energy had a search for lower electronic states. rev-vdW-DF2's also tested for a magnet, and the other methods have spin only where it found one. Reactants and products are each at their lowest found, and apart, from runs that aren't among those timed here. For a metal complex that any cycle doses, a whole silane, H2, O2, O3 and N2O, that is only among the forms in which it lands from the gas.", "search": "The learned potential PET-MAD began 36 scans and 80 guesses with the bonds half made, and refined the lowest.", "known_errors": ["Against 9 binding energies of H, O and small molecules on Ru, Rh and Ir, derived from measurements, the mean absolute error was 0.33 eV (29% of the mean size) in rev-vdW-DF2, 0.49 (43%) in r²SCAN+rVV10, 0.33 (29%) in optB88-vdW and 0.29 (25%) in RPBE. In rev-vdW-DF2, all of them were too strong. RPBE's error is mostly that of NH₃ and two alkanes, which it binds too weakly or not at all. In rev-vdW-DF2, 7 differences between them of over 0.2 eV (0.61 on average) were 25% off, and 100% had the right sign. So rev-vdW-DF2 missed our pass mark (0.2 eV and 25%, with differences under 50% off and 85% right in sign). Trends between faces are barely tested. No measured case had a halogen, a precursor or a large ligand, or was on Mo or a compound.", "In all 26 whole reactions that were checked against tabulated enthalpies (of metal halides, carbonyls and RuO₄), all four methods put the way from the gaseous precursor to the film too far uphill, by a mean 1.6 to 1.9 eV a molecule (47% to 57% of the mean size). Their spread doesn't show this error, and how it's shared among the steps is unknown.", "A random 162 steps were searched again on PET-MAD alone, about three times as hard and from another seed. In rev-vdW-DF2 its top was over 0.1 eV lower (about 14% of a typical barrier) in 24, and that much higher in 11. Only 10 of the lower ones were converged saddles that lead to the products, and those were at most 0.5 eV lower.", "As a test of the program alone, VASP made r²SCAN+rVV10 single points on the same structures for 1099 steps of smaller fragments without spin. Its barriers differed from our DFT code's by a mean 0.004 eV (0.6% of their mean size), and by at most 0.03."], "outcome": "Its barrier is unknown, which doesn't show that the step is slow. The search with the potential found no path from these reactants to these products.", "notes": ["MoBr3* has no energy, as it relaxed to MoBr* + 2 Br*.", "Zn(C2H5)2Br* has no energy, as it relaxed to Zn(C2H5)* + C2H5* + Br*."], "run_times": ["a search for a fragment's poses with the learned potential PET-MAD (115 atoms): 2,025 s on 16 vCPUs (Intel Xeon).", "a search for a step's saddles with the learned potential PET-MAD (120 atoms): 1,850 s on 16 vCPUs (Intel Xeon)."]}